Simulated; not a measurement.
{"title": "A matched pair for the selective deposition of Mo: MoCl₅, with EtOH as the inhibitor, on H-terminated Si and on SiO₂", "precursor": "MoCl₅ [molybdenum pentachloride]", "inhibitor": "EtOH [ethanol]", "co-reactant": "H₂ [hydrogen]", "series": ["Selective deposition: MoCl₅ [molybdenum pentachloride], after EtOH [ethanol], on two surfaces. The first is each member in turn, and the second is amorphous SiO₂ with 4.1 OH per nm²", "Selective deposition: MoCl₅ [molybdenum pentachloride], after each inhibitor, on two surfaces. The first is Si(100)-(2×1), with one H on each dimer atom, and the second is amorphous SiO₂ with 4.1 OH per nm²"], "method": "Plane-wave PAW DFT, on periodic slabs. Learned potentials quenched any glass and proposed the poses and paths, and r²SCAN+rVV10 refined the lowest, so it gives the structures, bond lengths and charges. The other functionals' energies are single points on those structures, with hybrids only where the slab has a gap. A lower pose or path may exist, and only a few sorts of first reaction were searched. On a layer those were up to three sorts at what is left of the surface, and one attack on the inhibitor.", "known_errors": "Such calculations failed our test of whether they predict a measured selectivity. A kinetic rule, which we fixed beforehand, turned their energies into a call of growth on one surface, on the other, or with no selectivity. It was right for 22 of 50 published cases (44%), where always saying “no selectivity” is right for 25. Of the 25 selective cases it got 6 and had 3 backwards, and it called 9 of the other 25 selective. Where all the functionals agreed it was right for 19 of 38. On 24 further cases it got 11, as does that same guess. This tests the slabs, the energies and that rule together, and says nothing of any one energy's accuracy. The simpler comparisons of rates that are given here weren't tested themselves, and neither they nor the methods' agreement should be read as a forecast of whether or where a film grows. Each surface is one small, ideal patch, which is taken to stay as it is. A rate is that of the most reactive site that was found, however scarce, so a face with few such sites can seem as reactive as one with many. Steps, grain boundaries, dirt, later reactions, the precursor's decomposition in the gas and the growth of nuclei are left out, so a ratio of first steps' rates isn't a film's selectivity. This method's transition states missed our check against measurements: r²SCAN+rVV10 put 18 of 19, mostly of small molecules on silicon and metals, lower against the gas than experiments do, and was off by 0.38 eV on average (76% of their mean size, or 3.7 decades in a rate at 250 °C), and rev-vdW-DF2 by 0.30 eV (59%). A second check judged r²SCAN+rVV10's mean errors by pass marks that we fixed beforehand. Its measurements are mostly of small molecules, and its desorptions mostly of weakly bound ones, near 200 K. The 55 free-energy barriers to desorption from metals were 22% off, mostly too high, which passes, but is no better than guessing one value for all (rev-vdW-DF2 was 30% off, mostly too low, and misses). Without Au and Ag r²SCAN+rVV10's error is 32%, which would miss. The 31 on bare oxides and graphite were 18% off, which passes (rev-vdW-DF2 was 29% off, and misses). The 20 prefactors of desorption were 1.5 decades off, mostly too high, which only just passes, but is no better than guessing one value for all. The 16 free-energy barriers to a first reaction on metals were 26% off, mostly too low, which misses (rev-vdW-DF2 was 26% off, mostly too low, and misses). The 14 free-energy barriers to a layer's decomposition on metals were 51% off, mostly too high, which misses, and is no better than guessing one value for all (rev-vdW-DF2 was 50% off, and misses). The worst was four times too high, in a perfect layer that left its fragments no free site, and 3 more layers gave no value. The 10 chances that a precursor reacts at a collision were 4.2 decades off, too high in 8, which misses, and is no better than guessing one value for all (rev-vdW-DF2 was 4.0 decades off, too high in 8, and misses). About half of those references are our estimates from the dose that saturates a face, whereas the calculation is for its best site. The 12 chances that H₂ or CH₄ reacts at a collision with a metal were 1.6 decades off, too high in 12, which passes (rev-vdW-DF2 was 1.0 decades off, too high in 10, and passes). The 43 full layers' densities were 27% off, which misses. On metals the outcome was right for 42 of 43 molecules that react on heating, and 18 of 27 that leave whole, which misses. Another 5 of its slowest cases hadn't ended. No rate was checked for a precursor of Mo, Ru or Hf, on a native oxide, or for any precursor on a layer. Our H-terminated Si(100) is taken to keep all its H, but a dimer's loss of H₂ costs only 2.2 eV on average in r²SCAN+rVV10. So a hot face has some bare dimers, whose reactions are left out, and can outweigh those that are given. The SiO₂ slab isn't in its lowest form. The values here count from the slab as it was prepared, unless they say otherwise.", "definitions": "Energies are electronic ones, in eV, with no zero-point term. A binding energy, a top and a reaction energy count from the surface and the molecule apart, and are negative where they lie lower. A reaction's top is its highest saddle, or what stands in for one, and its products may lie higher still. Its barrier is that top above the whole molecule's bound state, as it's given. No barrier was searched between that state and the gas or a path's start, so the desorption barrier is taken as the binding's size. A reaction's values are those of the site where its path was followed, and its product may lie lower at another. A table of the fastest reaction's rates takes each method's own fastest at each temperature. But on a layer each reaction's way in from the gas was followed too, and gives the top where it's the harder step. A layer's loss counts from the intact layer, with any co-reactant apart. It's that of one of the better-held molecules, so a weaker one may go sooner, and the last ones later. A method that has no value for it is given r²SCAN+rVV10's in the fates. Those and the uptakes are a freshly dosed layer's, before any co-reactant. A star marks what is bound to the surface, and ·H a molecule or ligand that has taken up a hydrogen.", "rates": {"about": "Rates are by transition-state theory, from each named method's energies on r²SCAN+rVV10's structures, with a value for each temperature. The spread is the range of the methods' logarithms. rev-vdW-DF2 and optB88-vdW are close kin, so their agreement shows little. Gases are ideal, with their translation, rigid rotation, symmetry number and spin. Calculated vibrations are r²SCAN+rVV10's harmonic ones, of the whole molecule and of the surface's light atoms that it engages. A small imaginary one counts as real, and any under 50 cm⁻¹ is raised to that. Vibrations from the clean face are r²SCAN+rVV10's harmonic ones for the same sort of state without the inhibitor, so they leave out any entropy that crowding takes. Estimated vibrations come from a rule of ours, which turns a gas's rigid motions into soft vibrations and is fitted to calculated ones, so their prefactors are only typical ones. On 919 calculated states, most of them outside that fit, it misses the free energy's thermal part by 12% on average (about 13-fold in a rate at 280 °C), and by far more with bulky ligands, so it's shifted to match a like calculated state where there is one. Every site is taken to cover 0.2 nm², to match the calculated one, to ignore its neighbours and to trap each molecule that strikes it while it's empty. Desorption follows from that by detailed balance. “At once” marks a constant over kT/h, about 10¹³ s⁻¹, where this theory fails and no spread is given. A reaction's rate is how fast an unreacted site is converted for good, if that were its only reaction. A product can fall back until its by-product leaves, or until a further step uses it up, which is assumed to take a second. Only the time that a site spends unreacted is counted, so a rate can exceed that step's. A layer's group that leaves as a molecule counts as lost only once it's in the gas. The rate includes the wait for a molecule, so it can't exceed the collisions, and methods that all reach that limit may still differ on the barrier. Tunnelling, other conformers and a weakly bound molecule's free gliding are left out, so the spread isn't the whole error. These are single steps on an ideal face, and not rates of growth.", "celsius": [250, 400, 550], "pressures_Pa": {"precursor": 10, "inhibitor": 100, "co-reactant": 100}}, "surfaces": {"H-terminated Si": {"is": "Si(100)-(2×1), with one H on each dimer atom", "note": "This is the flat monohydride, whereas a wafer that was last cleaned in HF is rougher and richer in H.", "slab's_band_edges_from_the_vacuum_eV": {"r²SCAN+rVV10": {"highest_filled": -5.24, "lowest_empty": -3.56}, "HSE06-D3(BJ)": {"highest_filled": -5.49, "lowest_empty": -3.37}}}, "SiO₂": {"is": "amorphous SiO₂ with 4.1 OH per nm²", "note": "This is one patch of 1.5 nm² of one glass, whose sites differ from each other and from other patches'. It has strained small rings, and hollows about 5 Å deep.", "slab's_band_edges_from_the_vacuum_eV": {"r²SCAN+rVV10": {"highest_filled": -8.15, "lowest_empty": -1.93}, "HSE06-D3(BJ)": {"highest_filled": -9.09, "lowest_empty": -1.75}}}}, "precursor_on_the_clean_surfaces": {"H-terminated Si": {"cell": "1.18 nm², 80 atoms before the gas, 2×2 k-points and 510 eV", "doubts": ["Some of these results are doubtful; see the notes after them."], "whole_molecule": {"held_by": "1 bond between its Mo and the face's H", "shortest_distances_Å": {"its Mo to the face's H": 1.95}, "its_most_stretched_bond": "Mo–Cl, by 4%", "binding_energy_eV": {"r²SCAN+rVV10": -0.74, "rev-vdW-DF2": -0.72, "optB88-vdW": -0.89, "HSE06-D3(BJ)": -1.0, "spread": "0.28 eV (38%)"}, "vibrations": "calculated", "desorption": {"log10_prefactor_per_second_at_400_C": 16.2, "log10_rate_constant_per_second": {"r²SCAN+rVV10": [10.4, 11.7, 12.5], "rev-vdW-DF2": [10.6, 11.9, 12.6], "optB88-vdW": [8.9, 10.6, 11.6], "HSE06-D3(BJ)": [7.9, 9.8, 10.9], "spread": [2.7, 2.1, 1.7]}}}, "fastest_reaction_by_r²SCAN+rVV10_at_400_C": {"equation": "Si–H* + MoCl₅ → Si–MoCl₄* + HCl", "sort": "exchange of its Cl with the face's Si–H", "lengths_at_its_top_Å": {"Si–H, parting": 1.83, "H–Cl, forming": 1.58, "Mo–Si, forming": 2.86}, "reaction_energy_with_the_by_product_in_the_gas_eV": {"r²SCAN+rVV10": -0.27, "rev-vdW-DF2": -0.27, "optB88-vdW": -0.35, "HSE06-D3(BJ)": -0.71, "spread": "0.44 eV (163%)"}, "desorption_barrier_of_the_by_product_eV": {"r²SCAN+rVV10": 0.2, "rev-vdW-DF2": 0.15, "optB88-vdW": 0.19, "HSE06-D3(BJ)": 0.28, "spread": "0.13 eV (65%)"}, "vibrations": "calculated and estimated", "log10_prefactor_per_second_at_400_C": 12.4}, "other_reactions": [{"equation": "Si–H* + MoCl₅ → Si–Cl* + MoHCl₄", "r²SCAN+rVV10": {"reaction_energy_with_the_by_product_in_the_gas_eV": -0.17}}, {"equation": "MoCl₅ → MoCl₅*, with new covalent bonds", "doubts": ["Some of these results are doubtful; see the notes after them."], "r²SCAN+rVV10": {"reaction_energy_eV": -0.41}, "notes_on_the_results": {"doubts": ["At 400 °C its product mostly falls back.", "The total spin changes on its way, and that crossing wasn't calculated."]}}, {"equation": "MoCl₅ → MoCl₄* + Cl*, opening one of the face's Si–Si bonds", "r²SCAN+rVV10": {"reaction_energy_eV": -0.68}, "notes_on_the_results": {"doubts": ["At 400 °C its product mostly falls back.", "A path with a saddle 0.10 eV lower was passed over, for its poorer product or its other stages."]}}], "notes_on_the_results": {"doubts": ["D3's coefficients for Mo switch near these structures, by a step of about 0.09 eV for each such atom, so HSE06-D3(BJ)'s values are less sure."]}}, "SiO₂": {"cell": "1.45 nm², 101 atoms before the gas, 1×1 k-points and 540 eV", "whole_molecule": {"held_by": "1 bond between its Mo and the face's O and 1 hydrogen bond between its Cl and the face's H", "shortest_distances_Å": {"its Mo to the face's O": 2.28, "its Cl to the face's H": 2.11}, "bader_charge_of_the_bound_molecule_e": -0.04, "binding_energy_eV": {"r²SCAN+rVV10": -1.08, "rev-vdW-DF2": -0.9, "optB88-vdW": -1.18, "HSE06-D3(BJ)": -1.15, "spread": "0.28 eV (26%)"}, "vibrations": "calculated", "desorption": {"log10_prefactor_per_second_at_400_C": 17.6, "log10_rate_constant_per_second": {"r²SCAN+rVV10": [8.3, 10.4, 11.7], "rev-vdW-DF2": [10.0, 11.7, 12.8], "optB88-vdW": [7.4, 9.7, 11.1], "HSE06-D3(BJ)": [7.6, 9.9, 11.3], "spread": [2.6, 2.0, 1.7]}}}, "fastest_reaction_by_r²SCAN+rVV10_at_400_C": {"equation": "O–H* + MoCl₅ → O–MoCl₄* + HCl", "doubts": ["Some of these results are doubtful; see the notes after them."], "sort": "exchange of its Cl with the face's O–H", "lengths_at_its_top_Å": {"O–H, parting": 1.83, "H–Cl, forming": 1.31, "Mo–O, forming": 1.96}, "reaction_energy_with_the_by_product_in_the_gas_eV": {"r²SCAN+rVV10": -0.2, "rev-vdW-DF2": -0.15, "optB88-vdW": -0.4, "HSE06-D3(BJ)": -0.35, "spread": "0.25 eV (125%)"}, "the_same_with_the_product_settled_to_a_lower_form_which_the_rates_do_not_use_eV": {"r²SCAN+rVV10": -0.67, "rev-vdW-DF2": -0.5, "optB88-vdW": -0.65, "HSE06-D3(BJ)": -0.72, "spread": "0.22 eV (33%)"}, "desorption_barrier_of_the_by_product_eV": {"r²SCAN+rVV10": 0.34, "rev-vdW-DF2": 0.31, "optB88-vdW": 0.4, "HSE06-D3(BJ)": 0.37, "spread": "0.09 eV (26%)"}, "vibrations": "calculated", "log10_prefactor_per_second_at_400_C": 13.3, "notes_on_the_results": {"doubts": ["Another proposed path, which might be lower, came to nothing in DFT."]}}, "other_reactions": [{"equation": "MoCl₅ → MoCl₄* + Cl*", "no_result": "DFT followed it, but its top, its product or its rate was unsound, so its values are left out. As calculated it wasn't clearly faster than those that are given, though it might be."}]}}, "inhibitor_on_the_clean_surfaces": {"H-terminated Si": {"cell": "1.18 nm², 80 atoms before the gas, 2×2 k-points and 540 eV", "whole_molecule": {"held_by": "no bond or hydrogen bond, going by distances", "shortest_distances_Å": {"its O to the face's Si": 3.26}, "binding_energy_eV": {"r²SCAN+rVV10": -0.33, "rev-vdW-DF2": -0.3, "optB88-vdW": -0.39, "HSE06-D3(BJ)": -0.33, "ωB97M-V": -0.39, "spread": "0.09 eV (27%)"}, "vibrations": "calculated", "desorption": {"log10_rate_constant_per_second": {"r²SCAN+rVV10": ["at once", "at once", "at once"], "rev-vdW-DF2": ["at once", "at once", "at once"], "optB88-vdW": [12.7, "at once", "at once"], "HSE06-D3(BJ)": ["at once", "at once", "at once"], "ωB97M-V": [12.7, "at once", "at once"]}}}, "fastest_reaction_by_r²SCAN+rVV10_at_400_C": {"equation": "EtOH → OEt* + H*, by O–H scission, opening one of the face's Si–Si bonds", "sort": "scission of its O–H bond", "lengths_at_its_top_Å": {"O–H, parting": 1.0, "Si–Si, parting": 3.04, "H–Si, forming": 2.32, "O–Si, forming": 1.85}, "vibrations": "calculated", "log10_prefactor_per_second_at_400_C": 11.6}, "other_reactions": [{"equation": "Si–H* + EtOH → Si–OEt* + H₂", "r²SCAN+rVV10": {"reaction_energy_with_the_by_product_in_the_gas_eV": -0.81}}]}, "SiO₂": {"cell": "1.45 nm², 101 atoms before the gas, 1×1 k-points and 540 eV", "whole_molecule": {"held_by": "1 hydrogen bond between its O and the face's H and 1 hydrogen bond between its H and the face's O", "shortest_distances_Å": {"its O to the face's H": 1.59, "its H to the face's O": 1.91}, "bader_charge_of_the_bound_molecule_e": 0.04, "binding_energy_eV": {"r²SCAN+rVV10": -1.0, "rev-vdW-DF2": -0.98, "optB88-vdW": -1.11, "HSE06-D3(BJ)": -1.01, "ωB97M-V": -0.96, "spread": "0.15 eV (15%)"}, "vibrations": "calculated", "desorption": {"log10_prefactor_per_second_at_400_C": 16.8, "log10_rate_constant_per_second": {"r²SCAN+rVV10": [8.3, 10.2, 11.4], "rev-vdW-DF2": [8.5, 10.4, 11.5], "optB88-vdW": [7.3, 9.4, 10.7], "HSE06-D3(BJ)": [8.2, 10.1, 11.3], "ωB97M-V": [8.7, 10.5, 11.6], "spread": [1.4, 1.1, 0.9]}}}, "fastest_reaction_by_r²SCAN+rVV10_at_400_C": {"equation": "OH* + EtOH → OEt* + H₂O", "doubts": ["Some of these results are doubtful; see the notes after them."], "sort": "condensation of its O–H with the face's O–H group", "lengths_at_its_top_Å": {"O–H, parting": 1.16, "Si–O, forming": 1.79, "H–O, forming": 1.18}, "reaction_energy_with_the_by_product_in_the_gas_eV": {"r²SCAN+rVV10": -0.16, "rev-vdW-DF2": -0.16, "optB88-vdW": -0.21, "HSE06-D3(BJ)": -0.16, "ωB97M-V": -0.19, "spread": "0.05 eV (31%)"}, "desorption_barrier_of_the_by_product_eV": "The products lie under 0.1 eV higher apart than where the path ended, which may be a strained state.", "vibrations": "calculated", "log10_prefactor_per_second_at_400_C": 11.5, "notes_on_the_results": {"doubts": ["A stretch of its way has no located saddle, and a higher one may lie there.", "One of its bonds parts where no saddle was located, so its saddle is that of another stage."]}}, "other_reactions": [{"equation": "EtOH → OEt* + H*, by O–H scission, opening one of the face's Si–O bonds", "notes_on_the_results": {"doubts": ["At 400 °C its product mostly falls back.", "A path with a saddle 0.37 eV lower was passed over, for its poorer product or its other stages."]}}]}}, "inhibitor_layers": {"H-terminated Si": {"form": "a layer of C₂H₅O and H from EtOH, held by O–Si bonds, in which each molecule has opened one of the face's own bonds (EtOH → C₂H₅O* + H*)", "molecules_in_the_cell": 4, "molecules_per_nm2": 3.4, "height_Å": 4.4, "bonds_to_the_face": {"O–Si": {"for_each_molecule": 1.0, "mean_Å": 1.65}}, "share_of_the_face_hidden_from_above": 0.64, "widest_opening_from_above_Å": 3.0, "widest_opening_with_one_missing_Å": 4.4, "energy_of_adding_the_first_eV": {"r²SCAN+rVV10": -0.96, "rev-vdW-DF2": -0.9, "optB88-vdW": -1.09, "HSE06-D3(BJ)": -0.86, "ωB97M-V": -1.07, "spread": "0.23 eV (24%)"}, "notes_on_the_results": {"doubts": ["By r²SCAN+rVV10 this form wouldn't be taken up in 100 s at 100 Pa and then stay for a second, between 100 and 300 °C, so the layer may not form."]}}, "SiO₂": {"form": "a layer of C₂H₅O from EtOH, held by O–Si bonds, in place of some of the face's OH (EtOH + OH* → C₂H₅O* + H₂O)", "molecules_in_the_cell": 5, "molecules_per_nm2": 3.4, "height_Å": 2.1, "bonds_to_the_face": {"O–Si": {"for_each_molecule": 1.0, "mean_Å": 1.61}}, "hydrogen_bonds": {"the face's O–H to its O": {"for_each_molecule": 0.2, "mean_Å": 2.04}}, "share_of_the_face_hidden_from_above": 0.62, "widest_opening_from_above_Å": 4.2, "widest_opening_with_one_missing_Å": 4.8, "face's_protons_left_in_the_cell": {"O–H": 1}, "energy_of_adding_the_first_eV": {"r²SCAN+rVV10": -0.2, "rev-vdW-DF2": -0.21, "optB88-vdW": -0.29, "HSE06-D3(BJ)": -0.23, "ωB97M-V": -0.24, "spread": "0.09 eV (45%)"}, "loss_by_heat": {"equation": "C₂H₅O* + H* → EtOH", "doubts": ["Some of these results are doubtful; see the notes after them."], "reaction_energy_with_the_by_product_in_the_gas_eV": {"r²SCAN+rVV10": 2.22, "rev-vdW-DF2": 2.04, "optB88-vdW": 2.22, "HSE06-D3(BJ)": 2.13, "ωB97M-V": 2.23, "spread": "0.19 eV (9%)"}, "vibrations": "calculated", "log10_rate_per_molecule_per_second": {"r²SCAN+rVV10": [-3.4, 0.7, 3.0], "rev-vdW-DF2": [-1.8, 1.7, 3.7], "optB88-vdW": [-3.4, 0.9, 3.3], "HSE06-D3(BJ)": [-2.7, 0.9, 3.1], "ωB97M-V": [-3.6, 0.3, 2.6], "spread": [1.8, 1.4, 1.1]}, "notes_on_the_results": {"doubts": ["Another proposed path, which might be lower, came to nothing in DFT.", "The step C₂H₅O* + H* → EtOH uses up a cell's 1 remaining acidic H, so by itself it can take at most 1 of its 5 molecules, and only thins the layer."]}}, "loss_by_H₂": {"equation": "C₂H₅O* + H₂ → EtOH + H*", "doubts": ["Some of these results are doubtful; see the notes after them."], "reaction_energy_with_the_by_product_in_the_gas_eV": {"r²SCAN+rVV10": 1.33, "rev-vdW-DF2": 1.22, "optB88-vdW": 1.37, "HSE06-D3(BJ)": 1.21, "ωB97M-V": 1.31, "spread": "0.16 eV (12%)"}, "vibrations": "calculated", "log10_rate_per_molecule_per_second": {"r²SCAN+rVV10": [-17.4, -12.7, -9.7], "rev-vdW-DF2": [-16.9, -12.3, -9.4], "optB88-vdW": [-17.4, -12.7, -9.7], "HSE06-D3(BJ)": [-17.2, -12.5, -9.5], "ωB97M-V": [-18.4, -13.4, -10.3], "spread": [1.5, 1.1, 0.9]}, "notes_on_the_results": {"doubts": ["One of its bonds parts where no saddle was located, so its saddle is that of another stage."]}}, "notes_on_the_results": {"doubts": ["By r²SCAN+rVV10 this form wouldn't be taken up in 100 s at 100 Pa and then stay for a second, between 100 and 300 °C, so the layer may not form."]}}}, "precursor_on_a_full_layer": {"H-terminated Si": "It wasn't calculated, since this layer isn't shown to stay at any of these temperatures, by any of the methods.", "SiO₂": {"note": "These take the layer as given, though r²SCAN+rVV10 doesn't show it to stay at 250 or 400 or 550 °C.", "cell": "1.45 nm², with 131 atoms in the slab and its layer, 1×1 k-points and a cutoff of 540 eV", "not_searched": ["The clean face's reaction MoCl₅ → MoCl₄* + Cl* wasn't searched here."], "whole_molecule": {"held_by": "no bond or hydrogen bond, going by distances", "shortest_distances_Å": {"its Cl to an inhibitor's H": 2.81}, "height_of_its_Mo_above_the_undisturbed_layer's_highest_heavy_atom_Å": 0.0, "bader_charge_of_the_bound_molecule_e": 0.0, "binding_energy_eV": {"r²SCAN+rVV10": -0.63, "rev-vdW-DF2": -0.55, "optB88-vdW": -0.85, "HSE06-D3(BJ)": -0.81, "spread": "0.30 eV (48%)"}, "vibrations": "estimated", "desorption": {"log10_prefactor_per_second_at_400_C": 16.5, "log10_rate_constant_per_second": {"r²SCAN+rVV10": [11.9, 13.0, "at once"], "rev-vdW-DF2": [12.6, "at once", "at once"], "optB88-vdW": [9.7, 11.2, 12.2], "HSE06-D3(BJ)": [10.1, 11.6, 12.4], "spread": [2.9, null, null]}}}, "fastest_reaction_by_r²SCAN+rVV10_at_400_C": {"equation": "[C₂H₅O]* + MoCl₅ → Cl* + [C₂H₅O]MoCl₄, where the inhibitor's group is in square brackets", "sort": "an attack at the O that anchors the inhibitor, with a ligand going to the face's Si", "lengths_at_its_top_Å": {"Mo–Cl, parting": 2.57, "O–Si, parting": 2.4, "Mo–O, forming": 1.91, "Cl–Si, forming": 2.2}, "reaction_energy_with_the_by_product_in_the_gas_eV": {"r²SCAN+rVV10": -0.01, "rev-vdW-DF2": 0.01, "optB88-vdW": 0.09, "HSE06-D3(BJ)": -0.03, "spread": "0.12 eV"}, "desorption_barrier_of_the_by_product_eV": {"r²SCAN+rVV10": 0.77, "rev-vdW-DF2": 0.71, "optB88-vdW": 1.03, "HSE06-D3(BJ)": 0.89, "spread": "0.32 eV (42%)"}, "vibrations": "calculated and estimated", "log10_prefactor_per_second_at_400_C": 11.1}, "other_reactions": [{"equation": "O–H* + MoCl₅ → O–MoCl₄* + HCl", "doubts": ["Some of these results are doubtful; see the notes after them."], "r²SCAN+rVV10": {"reaction_energy_with_the_by_product_in_the_gas_eV": 0.05}, "notes_on_the_results": {"doubts": ["Other bonds changed too, or an inhibitor was pushed up, and the energies include that."]}}]}}, "precursor_on_a_layer_with_one_molecule_missing": {"H-terminated Si": "It wasn't calculated, since this layer isn't shown to stay at any of these temperatures, by any of the methods.", "SiO₂": {"note": "These take the layer as given, though r²SCAN+rVV10 doesn't show it to stay at 250 or 400 or 550 °C.", "cell": "1.45 nm², with 125 atoms in the slab and its layer, 1×1 k-points and a cutoff of 540 eV", "not_searched": ["The clean face's reaction MoCl₅ → MoCl₄* + Cl* wasn't searched here."], "whole_molecule": {"held_by": "bonding of its Mo to the face's O", "shortest_distances_Å": {"its Mo to the face's O": 2.25}, "height_of_its_Mo_above_the_undisturbed_layer's_highest_heavy_atom_Å": 1.5, "bader_charge_of_the_bound_molecule_e": -0.09, "binding_energy_eV": {"r²SCAN+rVV10": -1.08, "rev-vdW-DF2": -0.94, "optB88-vdW": -1.16, "HSE06-D3(BJ)": -1.12, "spread": "0.22 eV (20%)"}, "vibrations": "estimated", "desorption": {"log10_prefactor_per_second_at_400_C": 17.6, "log10_rate_constant_per_second": {"r²SCAN+rVV10": [7.7, 9.9, 11.3], "rev-vdW-DF2": [9.0, 11.0, 12.2], "optB88-vdW": [6.9, 9.3, 10.8], "HSE06-D3(BJ)": [7.4, 9.7, 11.1], "spread": [2.1, 1.7, 1.4]}}}, "other_reactions": [{"equation": "[C₂H₅O]* + MoCl₅ → Cl* + [C₂H₅O]MoCl₄, where the inhibitor's group is in square brackets", "r²SCAN+rVV10": {"reaction_energy_with_the_by_product_in_the_gas_eV": -0.03}}]}}, "comparison": {"about": "These are calculated steps on ideal slabs, and no forecast of whether or where a film grows, even where the methods agree. A rule that we built on such steps called 22 of 50 published cases of selective deposition rightly (44%), where always saying “no selectivity” gets 25. What follows comes from the same states as the rates above. The precursor's uptake is how often an empty site gains it for at least a second. Where the bound molecule stays that long, every collision is assumed to count, less any that a calculated saddle before that state turns back. Otherwise it's the collisions times the chance of its likeliest reaction that leaves its central atom there. It has a range where a product can fall back or carry that atom off, or where the whole molecule, if it ignored its neighbours, would fill most sites but leaves within a second, as the further step that uses that state up takes a second or no time. Where r²SCAN+rVV10 has a by-product leave within that second, its calculated exit is the further step, and gives no range. By our own criterion the inhibitor stays where a lone molecule takes the layer's form within 100 s at 100 Pa, and then can't return to the gas within a second. A form that loses an H to a metal, or an acidic one to a bare metallic nitride's N or a metal's adsorbed O (whose hop to the metal is assumed), stays instead unless it's over 0.2 eV uphill in free energy, with that H adsorbed or gone as H₂ at 0.1 Pa, and always where we lack the H's energy. The layer is then taken to be complete, unless heat removes one of its molecules, or takes one over the top of a scission on a metal (other than a β hydrogen's), within a second, which may only thin it, and the precursor then has no rate. Nor has it where a form that wouldn't last crosses such a top, or loses one of two fragments other than H, sooner than it returns to the gas. Otherwise, where no form stays the surface is taken to be clean, though a few molecules may still break there, and where only another form does, whose layer wasn't calculated, the precursor has no rate. A layer is full by our own cut-off on what a further molecule gains, and a missing molecule's site is as it was before the inhibitor came. Further bonds, cross-links and reactions of a molecule's leftover ligands are left out, and only a few sorts of loss were searched. A form that has given off a by-product is assumed not to return, though on a hydroxylated oxide it might, by taking a neighbouring OH's proton.", "the_inhibitor's_fate": {"H-terminated Si": {"r²SCAN+rVV10": ["reacts too slowly to stay", "reacts too slowly to stay", "doesn't stay"], "rev-vdW-DF2": ["reacts too slowly to stay", "reacts too slowly to stay", "doesn't stay"], "optB88-vdW": ["reacts too slowly to stay", "reacts too slowly to stay", "doesn't stay"], "HSE06-D3(BJ)": ["reacts too slowly to stay", "doesn't stay", "doesn't stay"], "ωB97M-V": ["reacts too slowly to stay", "reacts too slowly to stay", "doesn't stay"]}, "SiO₂": {"r²SCAN+rVV10": ["reacts too slowly to stay", "is thinned by heat", "is thinned by heat"], "rev-vdW-DF2": ["reacts too slowly to stay", "reacts too slowly to stay", "is thinned by heat"], "optB88-vdW": ["reacts too slowly to stay", "is thinned by heat", "is thinned by heat"], "HSE06-D3(BJ)": ["reacts too slowly to stay", "reacts too slowly to stay", "reacts too slowly to stay"], "ωB97M-V": ["reacts too slowly to stay", "reacts too slowly to stay", "reacts too slowly to stay"]}}, "log10_of_the_precursor's_uptake_on_H-terminated Si_over_that_on_SiO₂": {"without the inhibitor": {"r²SCAN+rVV10": [-3.8, -2.9, -2.3], "rev-vdW-DF2": [-2.9, -2.1, -1.6], "optB88-vdW": [-4.1, -3.7, -3.0], "HSE06-D3(BJ)": [-1.2, -1.0, -0.7], "spread": [2.9, 2.7, 2.3]}}, "at_400_C": {"the inhibitor": "By r²SCAN+rVV10, on H-terminated Si the inhibitor reacts too slowly to stay, and on SiO₂ it is thinned by heat. On H-terminated Si the inhibitor would react in about 10^5.0 s, so a longer dose or a slightly lower barrier would leave some of it. On SiO₂ heat removes a better-held molecule of the layer in very roughly 10^-1 s (C₂H₅O* + H* → EtOH, +2.2 eV), but that uses up the acidic H, and so only thins it. What that leaves can differ from the calculated gap. By rev-vdW-DF2, HSE06-D3(BJ) and ωB97M-V, on SiO₂ it reacts too slowly to stay.", "without the inhibitor": "By r²SCAN+rVV10, on H-terminated Si the precursor is taken up by reacting (Si–H* + MoCl₅ → Si–MoCl₄* + HCl), at about 10^-1 s⁻¹. On H-terminated Si every H is taken to stay, but some may leave as H₂ at this temperature, and the uptake at the freed atoms, which is left out, could be far faster and so overturn any lead of the other face's. On H-terminated Si the precursor also reacts and leaves again (Si–H* + MoCl₅ → Si–Cl* + MoHCl₄), at about 10^-1 s⁻¹, which doesn't deposit its central atom but changes the face. On SiO₂ the precursor is taken up by reacting (O–H* + MoCl₅ → O–MoCl₄* + HCl), at about 10^2 s⁻¹. On SiO₂ that reaction may have an easier way than the one that is given, so the rate may be too low. Its calculated uptake is at least tenfold faster on SiO₂ by all 4 methods. It's over 1 s⁻¹ on both by optB88-vdW and HSE06-D3(BJ)."}}, "run_times": {"about": "Measured hours of all the calculations that this pair draws on, most of which other records share. A card is a GPU.", "programs": ["dft", "dft", "PET-MAD-S 1.6.0", "simple-dftd3 1.7"], "r²SCAN+rVV10": {"core_hours": 491.22}, "rev-vdW-DF2": {"core_hours": 35.03}, "optB88-vdW": {"core_hours": 32.64}, "HSE06-D3(BJ)": {"core_hours": 18.59, "card_hours": 0.41}, "ωB97M-V": {"core_hours": 37.37, "card_hours": 0.31}, "searches, and other runs": {"core_hours": 291.98, "card_hours": 0.26}}}